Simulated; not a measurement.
{"formula": "Fe3Ni12Cu", "space_group": "P4/mmm", "property": "plasma frequency and Fermi velocity", "method": {"name": "r²SCAN", "program": "The DFT code and BoltzTraP2 26.3.1", "known_error": "In our tests on 28 metals, its plasma frequencies missed the measured ones by 13% in the median and were mostly too high, most of all in the magnets Fe and FeSn, at 1.7 and 2.6 times the measured."}, "notes": ["BoltzTraP2 interpolated the bands from 1890 irreducible k-points. The sums over the Fermi surface are at 300 K, without spin–orbit coupling. The plasma frequency is Drude's, unscreened. All electrons are taken to have one mean free path λ, which isn't calculated. Correlations that make electrons heavier are left out.", "These are the figures of the magnetic order that is given, and can change much with that order.", "The remaining notes are on the crystal's structure and ground state.", "r²SCAN puts the magnetic metals Cr, Fe and Co too low in energy beside many of their compounds, so one that has been made can seem unstable, most of all where that element is among its competing phases.", "r²SCAN can give a metal moments that are too large, or that the real one lacks, and can choose the wrong order."], "structure": {"cell": {"a": 3.512, "c": 14.021}, "sites": [["Fe", "1a", 0, 0, 0], ["Fe", "2g", 0, 0, 0.2525], ["Ni", "1c", 0.5, 0.5, 0], ["Ni", "1d", 0.5, 0.5, 0.5], ["Ni", "2h", 0.5, 0.5, 0.2496], ["Ni", "4i", 0, 0.5, 0.1251], ["Ni", "4i", 0, 0.5, 0.3742], ["Cu", "1b", 0, 0, 0.5]], "relaxed_in": "r²SCAN", "starting_structure": "a calculated one from the Alexandria database"}, "values": {"plasma_frequency_eV": 6.04, "rms_fermi_velocity_1e5_m_per_s": 4.92, "resistivity_times_mean_free_path_1e-16_ohm_m2": 9.01, "lowest_plasma_frequency_eV": 5.92, "highest_plasma_frequency_eV": 6.1, "resistivity_times_mean_free_path_along_best_axis_1e-16_ohm_m2": 8.27, "resistivity_times_mean_free_path_along_worst_axis_1e-16_ohm_m2": 11.0, "spin_polarisation_of_current_percent": 72}, "ground_state": {"method": "r²SCAN", "program": "dft", "energy_above_hull_meV_per_atom": 10, "magnetic_order": "ferromagnetic"}, "notes_on_the_results": {"notes": ["The plasma frequency is 6.10 eV in the ab plane and 5.92 along c, with a root mean square of 6.04.", "The resistivity times λ is 8.27 × 10⁻¹⁶ Ω m² in the ab plane and 11.0 along c, with a harmonic mean of 9.01.", "The mean plasma frequency is 5.60 eV for the majority spin and 2.25 eV for the minority spin, which add in squares. In these sums the two spins have 0.14 and 0.48 states per eV and atom, with root-mean-square velocities of 9.59 and 2.09 × 10⁵ m/s. With one relaxation time, the current's spin polarisation is 72%, in favour of the majority spin."]}, "run_times": {"this_property": ["r²SCAN single point with band energies, 25 runs (16 atoms, 1,200 k-points, spin-polarised): from 63 s (bands at 128 k-points) to 2.5 min (bands at 160 k-points) on 16 vCPUs (Intel Xeon), summing to 47 min.", "BoltzTraP2, band interpolation and Boltzmann transport, 5 runs (16 atoms): from 57 s (32 bands, 315 irreducible k-points) to 80 s (32 bands, 1,890 irreducible k-points) on 4 vCPUs (Intel Xeon), summing to 6.0 min.", "Together these used 13 vCPU-hours."]}}